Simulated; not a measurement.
{"formula": "ScGeMoO6", "space_group": "P4_2nm", "property": "Bader charges", "method": {"name": "r²SCAN+U (U = 2.7 eV on Mo), with Bader's analysis of the density", "program": "our DFT code", "known_error": "In our tests on over 100 crystals, our DFT code's and VASP's mean charges of an element differed by 0.01 e in the median, and by about 0.3 e at most, in perchlorates, where our DFT code's match a calculation with all the electrons."}, "notes": ["A Bader charge is not an oxidation state: in a salt it's usually smaller, and in an alloy it also counts how the atoms share the space.", "Our own script averages the atoms' charges, and gives any maximum of the density on a bond between two like atoms of a non-metal or metalloid to those atoms.", "The remaining notes are on the crystal's structure and ground state.", "The gap in r²SCAN+U may be too narrow, but a U on Mo or W can also open a gap in a crystal that is really a metal.", "r²SCAN+U can choose the wrong magnetic order, or give one to a crystal that really has none.", "A U can give moments to a compound with one d electron that really has none, as it does the metal SrVO₃, and VO₂, whose ions really pair."], "structure": {"cell": {"a": 4.59, "c": 9.198}, "sites": [["Sc", "2a", 0, 0, 0], ["Ge", "2a", 0, 0, 0.3373], ["Mo", "2a", 0, 0, 0.6687], ["O", "4c", 0.1839, 0.1839, 0.4988], ["O", "4c", 0.2036, 0.2036, 0.1845], ["O", "4c", 0.2101, 0.2101, 0.8319]], "relaxed_in": "r²SCAN+U (U = 2.7 eV on Mo)", "starting_structure": "a calculated one from the Alexandria database"}, "values": {"mean_charges_e": {"Sc": 2.14, "Ge": 2.56, "Mo": 2.7, "O": -1.23}, "mean_basin_volumes_Å3": {"Sc": 8.2, "Ge": 6.2, "Mo": 9.4, "O": 12.2}}, "ground_state": {"method": "r²SCAN+U", "program": "our DFT code", "energy_above_hull_meV_per_atom": 51, "magnetic_order": "antiferromagnetic"}, "run_times": {"this_property": ["Our DFT code, r²SCAN+U single point with Bader charges (18 atoms, 192 k-points, spin-polarised): 30 s on 16 vCPUs (AMD EPYC)."]}}